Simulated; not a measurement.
{"formula": "Bi2MgO4", "space_group": "C2/m", "property": "point defect", "of": {"defect": "interstitial H"}, "method": {"name": "r²SCAN supercell at one k-point, searched from several starting structures in PBEsol, corrected for its size, and set against HSE06's band edges", "program": "VASP 6.6.1, with our DFT code for the band edges and the permittivity, and pydefect 0.10.1 for the correction", "known_error": "Hydrogen's levels were 0.07 eV from measured ones on average in eight semiconductors, though in wide gaps it came out deep where a shallow state is also seen; formation energies were 0.5 eV off for Schottky and Frenkel pairs, nearly all in halides, and a like calculation of neutral oxygen vacancies was 0.8 eV off."}, "notes": ["Charges from +1 to −1 were calculated, in a supercell of 56 atoms whose images lie 9.5 Å apart. There, at one mean-value k-point, away from Γ, VASP relaxed eleven defect structures with PBEsol, and then, with r²SCAN, the best at each charge that the defect held. A relaxation stops, often at its first step in the second functional, once it is predicted to gain under 4 meV more in the first or 8 meV in the second, and that gain is counted. One that runs out of steps may have up to 50 meV left. The size correction (after Kumagai and Oba) uses a static permittivity of 8 to 42 by axis.", "Only its likeliest places were calculated, so a lower one may have been missed. Only the nearest neighbours are listed, so longer bonds may be left out. In such a compound of Bi, HSE06's gap may be too wide as well as too narrow, and the levels' depths err with it. The edges' error also passes into the formation energies of charged states, and of those with a shallow or localised carrier."], "caution": "The crystal's structure or ground state is in some doubt; see the notes after the results.", "structure": {"cell": {"a": 10.306, "b": 3.365, "c": 6.701, "beta": 115.17}, "sites": [["Bi", "4i", 0.2051, 0, 0.2265], ["Mg", "2c", 0, 0, 0.5], ["O", "4i", 0.1679, 0, 0.8056], ["O", "4i", 0.3779, 0, 0.5502]], "relaxed_in": "r²SCAN", "starting_structure": "a calculated one from the Materials Project"}, "values": {"host_band_gap_eV": 3.23, "stable_charges": [1, -1], "transition_levels": [{"charges": "+1/-1", "above_valence_band_eV": 2.79, "below_conduction_band_eV": 0.43}], "formation_energy_with_fermi_level_at_valence_band_top_eV": {"+1": -1.48, "-1": 4.11}, "formation_energy_with_fermi_level_in_mid_gap_eV": 0.14, "growth_for_these_energies": {"favours_the_defect": "most", "chemical_potentials_from_elements_at_0_K_eV": {"H": -0.71}, "in_equilibrium_with": ["H₂ gas at 1000 K and 1 bar"]}}, "ground_state": {"method": "r²SCAN", "program": "our DFT code", "energy_above_hull_meV_per_atom": 49, "magnetic_order": "none"}, "notes_on_the_results": {"notes": ["Aligned by the mean electrostatic potential, HSE06's valence-band top lies 0.50 eV below r²SCAN's, and its conduction-band bottom 0.21 eV above r²SCAN's, whose gap is 2.53 eV with the supercell's settings. These values leave out spin–orbit coupling, which narrows the ground state's gap by 0.08 eV. Unless it is said below, a deep level stays put while those edges move, so its depth changes by that edge's shift.", "The level (+1/−1) takes more than one electron at once (negative U), and there the charge 0 lies 0.20 eV higher with its electron self-trapped (and its self-interaction taken out).", "At a charge of +1, it has 1 O at 0.97 Å. At a charge of −1, it has 4 Bi at 2.52 to 2.57 Å and 7 O at 2.70 to 3.07 Å.", "The following capture's numbers are only for information, and aren't settled, since one of its two states is never stable. At a charge of 0 the defect can capture a hole from the valence-band top, which frees 2.99 eV. The atoms then move, by 3.2 amu^½ Å in mass-weighted distance, and give 0.79 eV to phonons, so the emission peaks at 2.20 eV. Of that relaxation, 0.34 eV is the correction for the cell's size, mostly for the ions' polarisation beyond it. The motion and its forces are only those within the cell. By the forces that set off that motion, the phonons' mean energy is 52 meV, and so the Huang–Rhys factor is 15. That makes the band 0.48 eV wide at half its height in the cold, and 0.55 eV at 300 K. The two states' parabolas cross 1.5 eV up, which is the classical barrier to capture without light. Any error in HSE06's gap passes into these energies. This capture is at the level (+1/0), 2.99 eV above the valence-band top and 0.24 eV below the conduction-band bottom. That isn't among the levels above, since the state at a charge of 0 misses being stable by 0.20 eV where it comes nearest. In that state the electron traps itself. 47% of its orbital is on one Bi, with 7% on one O and 7% on another Bi nearby. The first Bi's 3 bonds to O, of 2.12 to 2.25 Å, lengthen by between 0.10 and 0.17 Å. The Bi moves 0.20 Å relative to those neighbours.", "With the Fermi level at the valence-band top, the formation energy is 1.51 eV at a charge of 0. By these runs that charge is never stable.", "H₂ is taken as no richer than at 1000 K and 1 bar, and all else is at 0 K. Steam and hydrogen's other gaseous compounds are counted only as solids at 0 K, so in a crystal that hydrogen reduces easily the true formation energy is higher. With the Fermi level less than 1.48 eV above the valence-band top its energy is below zero, so it would form until it had pushed the Fermi level back.", "The remaining notes are on the crystal's structure and ground state.", "The crystal's relaxation began in space group C2/m with 14 atoms in the primitive cell, and ended within 0.03 Å of a smaller cell in that group.", "Another structure of this formula, one built by analogy with a form of MgSb₂O₄, in space group P4_2/mbc, lies 39 meV per atom below the crystal.", "Without spin–orbit coupling, a wide gap in r²SCAN of an oxide of Bi is typically within about 10% of the measured edge of absorption."]}, "run_times": {"this_property": ["Our DFT code, r²SCAN single point, 2 runs (7 atoms): 7 s (108 k-points) and 19 s (450 k-points) on 4 vCPUs.", "Our DFT code, HSE06 single point with band energies (7 atoms, 108 k-points, bands at 3 k-points): 45 s on 16 vCPUs (Intel Xeon).", "Our DFT code, r²SCAN single point with band energies (7 atoms, 225 k-points, bands at 4 k-points): 9 s on 4 vCPUs (Intel Xeon Platinum 8488C).", "Our DFT code, r²SCAN DFPT Γ-point phonons, permittivity and Born charges with their ground state (7 atoms, 108 k-points, further k-points of its own for the field's response): 13 s on 16 vCPUs (AMD EPYC).", "pydefect, finite-size charge corrections, 17 runs: 2 to 4 s each on 4 vCPUs (AMD EPYC), summing to 43 s.", "Its runs, timed or not, include those on the perfect crystal, and any on an element, but not those behind its hull of competing phases."]}}